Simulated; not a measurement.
{"formula": "HfNb2Al2", "space_group": "P4/mbm", "property": "plasma frequency and Fermi velocity", "method": {"name": "r²SCAN", "program": "The DFT code and BoltzTraP2 26.3.1", "known_error": "In our tests on 28 metals, its plasma frequencies missed the measured ones by 13% in the median and were mostly too high, most of all in the magnets Fe and FeSn, at 1.7 and 2.6 times the measured."}, "notes": ["BoltzTraP2 interpolated the bands from 130 irreducible k-points. The sums over the Fermi surface are at 300 K, without spin–orbit coupling. The plasma frequency is Drude's, unscreened. All electrons are taken to have one mean free path λ, which isn't calculated. Correlations that make electrons heavier are left out."], "values": {"plasma_frequency_eV": 4.07, "rms_fermi_velocity_1e5_m_per_s": 4.49, "resistivity_times_mean_free_path_1e-16_ohm_m2": 13.8, "lowest_plasma_frequency_eV": 2.48, "highest_plasma_frequency_eV": 6.12, "resistivity_times_mean_free_path_along_best_axis_1e-16_ohm_m2": 6.32, "resistivity_times_mean_free_path_along_worst_axis_1e-16_ohm_m2": 33.8}, "structure": {"cell": {"a": 7.196, "c": 3.444}, "sites": [["Hf", "2a", 0, 0, 0], ["Nb", "4h", 0.1739, 0.6739, 0.5], ["Al", "4g", 0.3766, 0.8766, 0]], "relaxed_in": "r²SCAN", "starting_structure": "a calculated one from the Alexandria database"}, "ground_state": {"method": "r²SCAN", "program": "dft", "energy_above_hull_meV_per_atom": 50, "magnetic_order": "none"}, "notes_on_the_results": {"notes": ["The plasma frequency is 2.48 eV in the ab plane and 6.12 along c, with a root mean square of 4.07. On their own k-mesh, these sums have 0.56 states per eV and atom at the Fermi level.", "The resistivity times λ is 33.8 × 10⁻¹⁶ Ω m² in the ab plane and 6.32 along c, with a harmonic mean of 13.8."]}, "run_times": {"this_property": ["r²SCAN single point with band energies (10 atoms, 252 k-points, bands at 54 k-points): 15 s on 4 vCPUs (AMD EPYC).", "r²SCAN single point with band energies, 2 runs (10 atoms, 252 k-points): 9 s (bands at 130 k-points) and 11 s (bands at 320 k-points) on 16 vCPUs (AMD EPYC).", "BoltzTraP2, band interpolation and Boltzmann transport, 2 runs (10 atoms, 8 bands): 4 s (54 irreducible k-points) and 4 s (130 irreducible k-points) on 4 vCPUs (AMD EPYC).", "Together these used 6.9 vCPU-minutes."]}}